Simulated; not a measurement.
{"formula": "TlPbI3", "space_group": "Cmcm", "property": "relaxed structure and formation energy", "method": {"name": "r²SCAN+rVV10", "program": "dft", "known_error": "On compounds with a large volume per atom in our tests, it missed measured formation enthalpies by 0.06 eV per atom and volumes by 1.7% on average. Its competing phases and elements may have used any of our builds. Put on one zero, their energies agreed within 0.13 meV per atom in nine of ten, but about one magnetic run in fifty ended in another state."}, "notes": ["A learned potential took the relaxation's first steps, and DFT finished it. No distortion of lower symmetry was looked for, except any that an order of spins or orbitals brings, so the crystal may be unstable against one.", "The values with spin–orbit coupling rest on a further run, with no atom moved. All the others leave it out. In our tests on four compounds of Pb, formation energies lay 0.12 eV per atom below measured enthalpies on average without the coupling, and 0.03 below with it.", "The hull is built from a list of measured and predicted phases of these elements, in the same method. Most of those were relaxed by a learned potential and then loosely by DFT, which in a few left the potential's cell as it was.", "Without spin–orbit coupling, which lowers free atoms of Tl, Pb, Bi and Po, the cohesive energy is too high.", "A label such as I1 counts that element's sites, in the structure's order.", "The formation energy is relative to hcp Tl, fcc Pb and solid I₂.", "Without spin–orbit coupling, the gap in r²SCAN+rVV10 of a halide of Tl or Pb is typically about 10% too narrow.", "With spin–orbit coupling a gap in r²SCAN+rVV10 is usually too narrow, so it needn't be nearer the real one than the gap without."], "values": {"formation_energy_eV_per_atom": -0.735, "energy_above_hull_meV_per_atom": 0, "cohesive_energy_eV_per_atom": 2.7, "band_gap_eV": 2.44, "gap_is_direct": true, "least_direct_gap_eV": 2.44, "density_g_per_cm3": 6.48, "volume_Å3_per_atom": 40.61, "magnetic_order": "none", "formation_energy_with_spin_orbit_eV_per_atom": -0.647, "band_gap_with_spin_orbit_eV": 1.65, "least_direct_gap_with_spin_orbit_eV": 1.65, "dimensions_of_bonding": 3, "is_polar": false, "nearest_neighbours_Å": {"Pb–I": 3.19, "Tl–I": 3.45}, "neighbours": {"Tl": "8 I (2 at 3.45, 4 at 3.58 and 2 at 3.98 Å)", "Pb": "6 I (2 at 3.19 and 4 at 3.23 Å) [PbI₆ octahedron, angles 87 to 93°]", "I1": "2 Pb at 3.19 Å and 2 Tl at 3.45 Å", "I2": "2 Pb at 3.23 Å (91° apart) and 3 Tl (2 at 3.58 and 1 at 3.98 Å)"}, "lowest_mixture_of_other_formulas": [{"formula": "Tl4PbI6", "space_group": "Pbam", "share_of_atoms": 0.55, "formation_energy_eV_per_atom": -0.736, "structure_is_from": "the Materials Project"}, {"formula": "PbI2", "space_group": "P6_3mc", "share_of_atoms": 0.45, "formation_energy_eV_per_atom": -0.732, "structure_is_from": "the Materials Project"}], "energy_above_that_mixture_meV_per_atom": -1}, "measured": ["Measured at an unlisted temperature: a = 4.625 Å, b = 14.885 Å and c = 11.857 Å (Zeitschrift für Naturforschung B 32, 975, 1977; COD 7221381). The relaxed volume is 0.5% smaller. In the measured cell, the relaxed fractional coordinates put every atom within 0.06 Å of its measured place.", "The measured optical gap is 2.17 eV, at an unstated temperature, by optical absorption, on a single crystal, taken here to be of the form with space group Cmcm (Hany et al., Materials Science in Semiconductor Processing, 2020).", "The measured melting point is 618 K, by differential scanning calorimetry (Conrad et al., Inorganic Chemistry, 2026).", "Measured: band gap 2.3 eV.", "Measured: band gap 2.25 eV (single crystal).", "Measured: band gap 2.23 eV (powder, 295 K, diffuse reflectance).", "Measured: density 6.6 g/cm³ (measured density).", "Measured: density 6.39 g/cm³ (single crystal).", "Measured: volume 40.81 Å³/atom (diffraction)."], "structure": {"cell": {"a": 4.617, "b": 14.915, "c": 11.796}, "sites": [["Tl", "4c", 0, 0.2473, 0.25], ["Pb", "4a", 0, 0, 0], ["I", "4c", 0, 0.919, 0.25], ["I", "8f", 0, 0.356, 0.5583]], "relaxed_in": "r²SCAN+rVV10", "before_relaxation": {"source": "a measured one from the Crystallography Open Database", "space_group": "Cmcm", "cell": {"a": 4.625, "b": 14.885, "c": 11.857}, "sites": [["Tl", "4c", 0, 0.2489, 0.25], ["Pb", "4a", 0, 0, 0], ["I", "4c", 0, 0.9224, 0.25], ["I", "8f", 0, 0.3564, 0.5565]]}}, "notes_on_the_results": {"notes": ["Through its 8 I, Tl shares faces with 2 Tl, edges with 4 Tl and 6 Pb, and corners with 4 Pb. Through its 6 I, Pb shares edges with 6 Tl and 2 Pb, and corners with 4 Tl and 2 Pb (Pb–I–Pb 135°).", "An estimate puts this formula's other structure higher. It rests on a stored DFT result in the DFT code's r²SCAN, shifted by a fit to the scale of the DFT code's r²SCAN+rVV10. Only the shift depends on a structure that a learned potential relaxed. The nearest is in space group Pnma, and is estimated to lie about 5 meV per atom higher.", "The relaxed crystal is itself among the listed phases, one from the Materials Project, and the Materials Project or the COD lists a sample in its space group.", "No moments survive from a start with parallel spins.", "The band gap is direct, at the zone-boundary point k = (0, 1, 0). Here k is in the reciprocal axes of the conventional cell."]}, "run_times": {"relaxation_and_ground_state": ["r²SCAN+rVV10 single point, 2 runs (10 atoms): 13 s (20 k-points) and 16 s (24 k-points, spin-polarised) on 4 vCPUs (AMD EPYC).", "r²SCAN+rVV10 relaxation (10 atoms, 24 k-points, 6 steps): 19 s on 4 vCPUs (AMD EPYC).", "r²SCAN+rVV10 relaxation (10 atoms, 96 k-points, 2 steps): 9 s on 16 vCPUs (AMD EPYC).", "r²SCAN+rVV10 single point with band energies (10 atoms, 24 k-points, bands at 49 k-points): 21 s on 16 vCPUs (AMD EPYC).", "r²SCAN+rVV10 single point with band energies (10 atoms, 24 k-points, bands at 4 k-points): 17 s on 4 vCPUs (AMD EPYC).", "r²SCAN+rVV10+SOC single point with band energies, 2 runs (10 atoms, 20 k-points): 14 s (bands at 10 k-points) and 15 s (with a search for the band edges over many further k-points) on 16 vCPUs (AMD EPYC).", "Together these used 20 vCPU-minutes."]}}